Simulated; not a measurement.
{"formula": "SnSe", "space_group": "I4/m", "property": "spin–orbit splittings at the band edges", "method": {"name": "r²SCAN with spin–orbit coupling", "program": "dft", "known_error": "In our tests on 11 semiconductors with no atom heavier than tellurium, r²SCAN's split-off energies were typically 5% under the measured ones (in Carrier and Wei, arXiv:cond-mat/0403409), while its gaps are usually too narrow, and its spin splittings have had only one test against measurement (Sakano et al., arXiv:1205.3005)."}, "notes": ["The bands, and so the gap, were made self-consistent with spin–orbit coupling, with no atom moved.", "The crystal has an inversion, which with time reversal keeps every level twofold, so no band's spins are split.", "Coordinates of k are in the reciprocal axes of the conventional cell."], "caution": "The crystal's structure or ground state is in some doubt; see the notes after the results.", "structure": {"cell": {"a": 11.562, "c": 3.891}, "sites": [["Sn", "8h", 0.1081, 0.2121, 0], ["Se", "8h", 0.134, 0.6586, 0]], "relaxed_in": "r²SCAN+rVV10", "starting_structure": "a calculated one from the Alexandria database"}, "values": {"r²SCAN_gap_without_the_coupling_eV": 1.05, "r²SCAN_gap_with_the_coupling_eV": 1.04, "valence_top_at": "Γ", "conduction_bottom_at": "near k = (0.44, 0.2, 0.38)", "valence_spin_splitting_meV": 0, "valence_spin_splitting_coefficient_α_eV_Å": 0, "conduction_spin_splitting_meV": 0, "conduction_spin_splitting_coefficient_α_eV_Å": 0}, "measured": ["Measured on SnSe (phase not stated): band gap 0.9 eV (indirect, bulk).", "Measured on SnSe (orthorhombic GeS type, Pnma): band gap 0.9 eV."], "ground_state": {"method": "r²SCAN+rVV10", "program": "dft", "energy_above_hull_meV_per_atom": 121, "magnetic_order": "none"}, "notes_on_the_results": {"notes": ["Without the coupling, neither edge is a threefold level that lies clear of the other bands, so no split-off energy is given.", "The remaining notes are on the crystal's structure and ground state.", "The crystal lies 121 meV per atom above another structure of this formula, one from the Materials Project in space group Pnma.", "At its size, the gap in r²SCAN+rVV10 is typically 20 to 40% too narrow, by our tests, and can be under half the real one."]}, "run_times": {"this_property": ["r²SCAN single point, 2 runs (8 atoms): 8 s (48 k-points) and 11 s (160 k-points) on 4 vCPUs (Intel Xeon).", "r²SCAN single point with band energies, 4 runs (8 atoms, 48 k-points): from 9 s (bands at 15 k-points) to 11 s (bands at 30 k-points) on 4 vCPUs (Intel Xeon), summing to 42 s.", "r²SCAN+SOC single point with band energies (8 atoms, 48 k-points, with a search for the band edges over many further k-points): 5 s on 16 vCPUs (AMD EPYC).", "Together these used 5.4 vCPU-minutes."]}}